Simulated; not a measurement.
{"formula": "HoBi2O4Cl", "space_group": "P4/mmm", "property": "Bader charges", "method": {"name": "r²SCAN, with Bader's analysis of the density", "program": "our DFT code", "known_error": "In our tests on ten compounds of lanthanides with 4f in the core, our DFT code's charge on the lanthanide was 0.03 to 0.08 e higher than VASP's, and no other element's differed by more."}, "notes": ["A Bader charge is not an oxidation state: in a salt it's usually smaller, and in an alloy it also counts how the atoms share the space.", "Our own script averages the atoms' charges, and gives any maximum of the density on a bond between two like atoms of a non-metal or metalloid to those atoms.", "The values leave out spin–orbit coupling.", "The remaining notes are on the crystal's structure and ground state.", "Ho is calculated as trivalent, with its 4f electrons held in the core, so their moment and levels are left out. Its PAW file is pslibrary's, regenerated with an added f projector that was set by agreement with VASP.", "The gap in r²SCAN is typically 20 to 30% too narrow, by our tests.", "With spin–orbit coupling a gap in r²SCAN is usually too narrow, so it needn't be nearer the real one than the gap without.", "The ground state's values with spin–orbit coupling are our DFT code's without it, plus the changes that VASP finds in r²SCAN, since our DFT code can't add it with our PAW files that hold 4f electrons in the core."], "caution": "The crystal's structure or ground state is in some doubt; see the notes after the results.", "structure": {"cell": {"a": 3.848, "c": 8.965}, "sites": [["Ho", "1a", 0, 0, 0], ["Bi", "2h", 0.5, 0.5, 0.2766], ["O", "4i", 0, 0.5, 0.1523], ["Cl", "1b", 0, 0, 0.5]], "relaxed_in": "r²SCAN", "starting_structure": "a measured one from the Crystallography Open Database"}, "values": {"mean_charges_e": {"Ho": 2.25, "Bi": 1.89, "O": -1.31, "Cl": -0.78}, "mean_basin_volumes_Å3": {"Ho": 12.6, "Bi": 19.8, "O": 13.0, "Cl": 28.3}}, "ground_state": {"method": "r²SCAN", "program": "our DFT code", "energy_above_hull_meV_per_atom": 0, "magnetic_order_without_4f_moments": "none"}, "notes_on_the_results": {"notes": ["The remaining notes are on the crystal's structure and ground state.", "The ground state's band edges weren't searched for again with spin–orbit coupling, so its gap with that may be too wide."]}, "run_times": {"this_property": ["Our DFT code, r²SCAN single point with Bader charges (8 atoms, 294 k-points): 10 s on 4 vCPUs (AMD EPYC)."]}}